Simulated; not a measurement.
{"formula": "Rb4BiPu3Se8", "space_group": "R-3m", "property": "Bader charges", "method": {"name": "r²SCAN+rVV10, with Bader's analysis of the density", "program": "our DFT code", "known_error": "In our tests on over 100 crystals, our DFT code's and VASP's mean charges of an element differed by 0.01 e in the median, and by about 0.3 e at most, in perchlorates, where our DFT code's match a calculation with all the electrons."}, "notes": ["Sites are numbered by element in the order of the structure's list, and are given only where an element's atoms differ by 0.05 e or more.", "A Bader charge is not an oxidation state: in a salt it's usually smaller, and in an alloy it also counts how the atoms share the space.", "Our own script averages the atoms' charges, and gives any maximum of the density on a bond between two like atoms of a non-metal or metalloid to those atoms.", "The values leave out spin–orbit coupling.", "The remaining notes are on the crystal's structure and ground state.", "A partly filled 5f shell has several states in r²SCAN, and a calculation can end in one that is up to 0.1 eV per atom above the lowest, with another gap and another ranking of the magnetic orders.", "r²SCAN puts the filled 5f levels of plutonium too high and the empty ones too low, so the real gap may be much wider than r²SCAN's.", "With spin–orbit coupling a gap in r²SCAN+rVV10 is usually too narrow, so it needn't be nearer the real one than the gap without.", "r²SCAN+rVV10 can choose the wrong magnetic order, or give one to a crystal that really has none."], "caution": "The crystal's structure or ground state is in some doubt; see the notes after the results.", "structure": {"cell": {"a": 8.634, "c": 23.578}, "sites": [["Rb", "3a", 0, 0, 0], ["Rb", "9e", 0.5, 0, 0], ["Bi", "3b", 0, 0, 0.5], ["Pu", "9d", 0.5, 0, 0.5], ["Se", "6c", 0, 0, 0.2332], ["Se", "18h", 0.1655, 0.8345, 0.0997]], "relaxed_in": "r²SCAN+rVV10", "starting_structure": "a calculated one from the Alexandria database"}, "values": {"mean_charges_e": {"Rb": 0.79, "Bi": 1.2, "Pu": 1.74, "Se": -1.2}, "charges_of_unlike_sites_e": {"Se1": -1.27, "Se2": -1.17}, "mean_basin_volumes_Å3": {"Rb": 28.6, "Bi": 24.2, "Pu": 22.0, "Se": 37.8}}, "ground_state": {"method": "r²SCAN+rVV10", "program": "our DFT code", "energy_above_hull_meV_per_atom": 0, "magnetic_order": "ferromagnetic", "kind_of_order_is_decided_in_this_method": false}, "notes_on_the_results": {"notes": ["The remaining notes are on the crystal's structure and ground state.", "The ground state's moments on plutonium are the spins alone, without the orbital moments that spin–orbit coupling brings. The real moments on plutonium, and their order, may be quite different, or they may vanish.", "The magnetic order is undecided, since the lowest states are too close to rank with confidence."]}, "run_times": {"this_property": ["Our DFT code, r²SCAN+rVV10 single point with Bader charges (16 atoms, 98 k-points, spin-polarised): 81 s on 16 vCPUs (Intel Xeon)."]}}